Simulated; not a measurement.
{"material": "amorphous La₈₅Ta₉Hf₆ oxide", "family": "amorphous high-κ oxides", "design": {"base": "La", "second": "Hf", "second_percent": 6, "third": "Ta", "third_percent": 9, "fourth": null, "fourth_percent": 0, "nitrogen": 0}, "nominal_atomic_percent": {"Hf": 2.29, "La": 32.44, "O": 61.83, "Ta": 3.44}, "method": "One cell of this glass, which learned potentials quenched from the melt and DFT then relaxed. One cell's values scatter about the glass's. Springs kept the hot anions from pairing. So fast a quench leaves more disorder than a real glass has, and the composition may really crystallise or unmix. VASP then calculated the cells in r²SCAN+rVV10 at one k-point, without spin. A cell counts as relaxed if no force is over 0.15 eV/Å. A learned potential proposes how the ions follow a strain or a field, and directions in which it slides are pinned. That can leave one cell's modulus a fifth too high. The moduli are Voigt's averages, an upper bound. Neighbours are counted within 1.32 times the cation's usual distance to its three nearest anions, and their means are over the cations. The mean bond length averages each kind of bond's median. The formation energy is from the elements' crystals and molecules, whose runs had their own cutoff and k-meshes, with no correction. The electrons' responses are plain r²SCAN's. The spectrum is of independent electrons on a finer mesh, with the empty bands raised by HSE06's shift. Tauc's line is fitted where α is 30,000 to 200,000 per cm, and no gap is given where it ends well below the cells' lowest transitions. The index is at 633 nm, from ε∞ in a finite field, with that spectrum's dispersion.", "check_against_measurements": {"summary": "Against measurements on dense films and bulk glasses of oxides and oxynitrides, this method's mean error, and its root-mean-square error in a change, were: density 1% low and 5% (45 cases); Young's modulus 18% low and 21% (29 cases); index 1% high and 3% (34 cases); dielectric constant κ 3% low and 37% (76 cases); Tauc gap 13% low and 23% (31 cases, and 1 with no value). Over amorphous materials of all sorts, they were 1% high and 2% for 50 bond lengths, and 1% high and 13% for 53 coordination numbers. No formation energy or thermal conductivity was compared.", "properties": {"density": {"bar": "met", "least_change_taken_as_resolved": "12%"}, "Young's modulus": {"bar": "missed, with an error in a change of 21% (23% among films), against a bar of 11% and 64% for predicting no change", "least_change_taken_as_resolved": "26%"}, "refractive index": {"bar": "missed, with an error in a change of 4.1% among films, against a bar of 3.5% and 19% for predicting no change", "least_change_taken_as_resolved": "7%"}, "dielectric constant κ": {"bar": "missed, with an error in a change of 37% (45% among films), against a bar of 15% and 90% for predicting no change", "least_change_taken_as_resolved": "57%"}, "Tauc gap": {"bar": "missed, with an error in a change of 23%, against a bar of 9% and 39% for predicting no change", "least_change_taken_as_resolved": "26%"}, "mean bond length": {"bar": "missed, with an error in a change of 2.7% among films, against a bar of 2% and 22% for predicting no change", "least_change_taken_as_resolved": "4%"}, "mean coordination number": {"bar": "missed, with an error in a change of 13% (15% among films), against a bar of 10% and 69% for predicting no change", "least_change_taken_as_resolved": "17%"}}}, "known_limit": "In the comparison with measurements, five of nine films with much La or Zr had a calculated κ of 1.6 to 1.8 times the measured one, though two of LaLuO₃ had a third too little. So a rise in κ that comes from adding either may not be real.", "atoms_in_the_cell": {"Hf": 2, "La": 33, "O": 61, "Ta": 3}, "density_g_per_cm3": 6.375, "youngs_modulus_gpa": 75.877, "mean_coordination": 6.263, "mean_bond_length_angstrom": 2.409, "formation_energy_ev_per_atom": -3.609, "static_dielectric_constant": 22.323, "refractive_index": 2.056, "tauc_gap_ev": 4.841, "bulk_modulus_gpa": 80.095, "shear_modulus_gpa": 28.268, "electronic_dielectric_constant": 4.091, "hse06_gap_between_levels_at_gamma_ev": 4.669, "failures": [], "structure_from_the_learned_potential": {"cubic_cell_side_angstrom": 11.883, "positions_angstrom": {"Hf": [[10.31, 8.105, 0.516], [0.08, 2.419, 10.099]], "La": [[3.906, 1.405, 6.469], [5.854, 7.122, 7.585], [3.851, 5.345, 5.41], [9.204, 4.994, 5.897], [6.479, 3.584, 7.527], [10.225, 5.339, 9.495], [4.217, 9.65, 4.9], [9.306, 1.524, 7.702], [0.533, 9.769, 9.885], [9.453, 9.142, 6.414], [2.969, 3.222, 1.494], [3.232, 0.519, 10.116], [11.003, 4.778, 1.321], [4.188, 6.672, 1.894], [0.708, 11.755, 6.976], [6.365, 11.187, 8.388], [1.743, 9.159, 1.585], [7.357, 8.329, 2.684], [6.531, 1.907, 10.815], [8.541, 1.913, 1.856], [1.733, 6.113, 10.986], [4.836, 9.013, 10.806], [3.844, 3.835, 9.604], [7.318, 0.018, 4.855], [10.48, 10.712, 3.158], [5.302, 0.089, 1.68], [9.186, 11.189, 11.288], [0.598, 0.418, 0.696], [0.716, 7.478, 6.991], [0.881, 3.686, 7.048], [6.467, 3.964, 3.705], [10.881, 2.398, 4.139], [6.633, 5.487, 11.822]], "O": [[4.899, 3.226, 5.64], [2.542, 11.433, 5.309], [6.093, 4.064, 9.939], [1.79, 5.643, 6.197], [10.845, 6.081, 7.368], [4.415, 5.22, 7.861], [11.379, 6.468, 11.643], [8.302, 7.728, 8.127], [5.156, 11.302, 10.626], [2.099, 11.046, 8.605], [7.648, 2.045, 6.253], [5.852, 10.288, 3.383], [5.797, 8.169, 0.871], [7.376, 3.479, 0.607], [3.404, 1.011, 2.971], [11.64, 1.786, 8.201], [2.92, 7.837, 0.066], [4.701, 7.54, 5.66], [5.164, 1.643, 8.639], [7.382, 9.763, 10.28], [1.296, 4.882, 1.141], [0.597, 4.349, 9.38], [9.603, 6.747, 2.012], [11.766, 0.222, 4.751], [11.478, 9.794, 7.575], [9.007, 7.127, 4.692], [6.862, 5.234, 5.878], [6.422, 6.003, 2.428], [9.276, 0.744, 3.816], [11.298, 5.459, 3.875], [11.375, 0.442, 10.514], [7.368, 0.364, 0.584], [2.256, 10.819, 11.649], [1.154, 11.121, 2.718], [8.94, 3.708, 3.539], [5.367, 11.432, 6.219], [11.515, 8.28, 2.34], [8.814, 4.026, 8.216], [11.384, 8.356, 5.018], [8.417, 11.127, 6.986], [1.182, 7.651, 9.243], [8.722, 6.7, 11.182], [6.379, 7.196, 10.044], [4.058, 4.577, 3.094], [8.164, 0.735, 9.576], [8.684, 9.84, 4.307], [2.533, 2.358, 8.214], [6.489, 1.559, 3.05], [3.206, 8.347, 3.178], [11.587, 9.713, 0.25], [8.905, 9.367, 1.241], [10.611, 3.4, 11.201], [1.703, 2.099, 5.293], [0.886, 2.012, 2.597], [4.439, 1.857, 0.135], [1.697, 2.2, 11.239], [5.238, 9.144, 8.396], [9.909, 8.84, 10.359], [10.652, 3.172, 6.156], [3.902, 5.028, 11.731], [10.256, 0.309, 1.309]], "Ta": [[8.111, 8.093, 9.955], [1.78, 0.686, 3.892], [10.622, 7.155, 3.708]]}}, "structure_relaxed_by_dft": {"cubic_cell_side_angstrom": 11.894, "positions_angstrom": {"Hf": [[10.322, 8.139, 0.514], [0.045, 2.425, 10.139]], "La": [[3.936, 1.413, 6.453], [5.854, 7.146, 7.598], [3.854, 5.338, 5.397], [9.249, 5.022, 5.907], [6.513, 3.609, 7.535], [10.236, 5.365, 9.497], [4.22, 9.675, 4.899], [9.319, 1.498, 7.697], [0.538, 9.743, 9.882], [9.497, 9.139, 6.437], [2.961, 3.206, 1.497], [3.235, 0.526, 10.147], [10.964, 4.807, 1.32], [4.186, 6.672, 1.869], [0.739, 11.791, 7.001], [6.38, 11.204, 8.4], [1.742, 9.159, 1.582], [7.36, 8.347, 2.648], [6.524, 1.92, 10.84], [8.528, 1.903, 1.871], [1.706, 6.086, 11.006], [4.82, 9.033, 10.804], [3.85, 3.87, 9.58], [7.337, 11.89, 4.861], [10.492, 10.738, 3.17], [5.302, 0.077, 1.699], [9.186, 11.201, 11.298], [0.59, 0.371, 0.688], [0.773, 7.48, 6.979], [0.862, 3.679, 7.066], [6.476, 3.984, 3.687], [10.903, 2.411, 4.117], [6.641, 5.488, 11.814]], "O": [[4.918, 3.246, 5.634], [2.542, 11.418, 5.338], [6.102, 4.085, 9.949], [1.811, 5.619, 6.221], [10.901, 6.081, 7.366], [4.448, 5.233, 7.85], [11.382, 6.507, 11.654], [8.309, 7.726, 8.115], [5.168, 11.312, 10.619], [2.085, 11.06, 8.659], [7.618, 1.994, 6.304], [5.885, 10.288, 3.373], [5.787, 8.179, 0.851], [7.358, 3.491, 0.629], [3.435, 0.992, 3.01], [11.641, 1.808, 8.233], [2.897, 7.819, 0.053], [4.622, 7.555, 5.714], [5.176, 1.644, 8.65], [7.387, 9.773, 10.279], [1.257, 4.86, 1.145], [0.617, 4.334, 9.415], [9.607, 6.779, 2.013], [11.794, 0.229, 4.767], [11.513, 9.822, 7.587], [9.03, 7.148, 4.72], [6.896, 5.241, 5.891], [6.421, 6.026, 2.435], [9.295, 0.755, 3.841], [11.304, 5.473, 3.889], [11.352, 0.439, 10.524], [7.367, 0.38, 0.576], [2.31, 10.817, 11.699], [1.172, 11.112, 2.737], [8.961, 3.713, 3.521], [5.378, 11.429, 6.212], [11.505, 8.32, 2.339], [8.839, 4.044, 8.208], [11.418, 8.368, 5.027], [8.444, 11.114, 6.999], [1.184, 7.633, 9.238], [8.722, 6.7, 11.186], [6.376, 7.203, 10.031], [4.068, 4.58, 3.066], [8.153, 0.755, 9.583], [8.711, 9.846, 4.311], [2.547, 2.35, 8.212], [6.501, 1.555, 3.062], [3.256, 8.388, 3.131], [11.589, 9.767, 0.253], [8.9, 9.391, 1.22], [10.579, 3.447, 11.194], [1.718, 2.099, 5.316], [0.906, 1.977, 2.601], [4.427, 1.838, 0.147], [1.657, 2.165, 11.279], [5.218, 9.162, 8.413], [9.92, 8.849, 10.373], [10.655, 3.145, 6.142], [3.883, 5.009, 11.739], [10.259, 0.338, 1.315]], "Ta": [[8.114, 8.097, 9.953], [1.781, 0.681, 3.901], [10.632, 7.175, 3.714]]}}, "run_times": ["melt and quench on the learned potential PET-MAD-S 1.6 (with VASP's single points, to correct its pressure), 6 runs (99 to 102 atoms): 8,714 to 13,717 s each on 4 vCPUs (AMD EPYC).", "r²SCAN+rVV10 relaxation in VASP, 6 runs (99 to 102 atoms): 1,075 to 5,423 s each on 16 vCPUs (AMD EPYC, Intel Xeon).", "r²SCAN response to a field in VASP, 4 runs (99 to 102 atoms): 2,634 to 5,373 s each on 16 vCPUs (AMD EPYC, Intel Xeon).", "r²SCAN+rVV10 force constants in VASP, 4 runs (99 to 102 atoms): 1,375 to 2,085 s each on 16 vCPUs (AMD EPYC, Intel Xeon).", "r²SCAN+rVV10 elastic constants in VASP, 6 runs (99 to 102 atoms): 2,200 to 9,377 s each on 16 vCPUs (AMD EPYC, Intel Xeon).", "HSE06 levels in VASP, 4 runs (99 to 102 atoms): 297 to 627 s each on 16 vCPUs (AMD EPYC, Intel Xeon).", "r²SCAN optical spectrum in VASP, 4 runs (99 to 102 atoms): 966 to 1,957 s each on 16 vCPUs (AMD EPYC, Intel Xeon)."]}